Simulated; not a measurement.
{"formula": "TlAsSe2", "space_group": "P2_1/c", "property": "relaxed structure and ground state", "method": {"name": "PBE", "program": "dft", "in_general": "The crystal is relaxed with density functional theory in a plane-wave PAW code, using PBE, a GGA functional, with spin. DFT starts from a learned potential's guess (PET-MAD or PET-OMat) where that lies near the starting structure, and from the starting structure too where the guess goes far. A few collinear magnetic orders are tried wherever a moment survives, and the relaxation keeps the starting symmetry unless such an order lowers it. All this is at 0 K, for perfectly ordered crystals, without zero-point energy, spin–orbit coupling, a Hubbard U or long-range dispersion forces.", "caveats": ["Spin–orbit coupling, which is left out, may narrow this gap. In our tests on 202 insulators with thallium, pooled over methods from PBE and r²SCAN to hybrids and G₀W₀, it took 0.15 eV off the gap in the median, and up to 1.0."]}, "structure": {"cell": {"a": 6.445, "b": 24.877, "c": 12.952, "beta": 110.5}, "sites": [["Tl", "4e", 0.0804, 0.1767, 0.2755], ["Tl", "4e", 0.1193, 0.5676, 0.6131], ["Tl", "4e", 0.1566, 0.0817, 0.6265], ["Tl", "4e", 0.3358, 0.1706, 1.0057], ["As", "4e", 0.198, 0.7152, -0.0046], ["As", "4e", 0.3284, 0.6927, 0.7426], ["As", "4e", 0.4197, 0.5459, 0.3556], ["As", "4e", 0.4235, 0.0497, 0.3888], ["Se", "4e", -0.0397, 0.6949, 0.748], ["Se", "4e", 0.1451, 0.6901, 0.4788], ["Se", "4e", 0.2112, 0.0555, 0.1576], ["Se", "4e", 0.2304, 0.5548, 0.1481], ["Se", "4e", 0.3691, 0.0485, 0.8752], ["Se", "4e", 0.354, 0.5458, 0.893], ["Se", "4e", 0.4653, 0.1992, 0.5518], ["Se", "4e", 0.4014, 0.7136, 0.2054]], "relaxed_in": "PBE", "starting_structure": "a measured one from the Crystallography Open Database", "before_relaxation": {"space_group": "P2_1/c", "cell": {"a": 6.243, "b": 23.633, "c": 12.356, "beta": 106.66}, "sites": [["Tl", "4e", 0.0498, 0.1782, 0.2779], ["Tl", "4e", 0.1452, 0.5642, 0.6038], ["Tl", "4e", 0.152, 0.0743, 0.6166], ["Tl", "4e", 0.3366, 0.1716, 0.9951], ["As", "4e", 0.2152, 0.7027, 0.0051], ["As", "4e", 0.3765, 0.6894, 0.7474], ["As", "4e", 0.4101, 0.554, 0.3598], ["As", "4e", 0.4202, 0.0562, 0.3914], ["Se", "4e", 0.0105, 0.6903, 0.7627], ["Se", "4e", 0.1473, 0.6957, 0.4812], ["Se", "4e", 0.2256, 0.065, 0.1639], ["Se", "4e", 0.2292, 0.5674, 0.1479], ["Se", "4e", 0.3398, 0.0442, 0.8714], ["Se", "4e", 0.345, 0.5416, 0.885], ["Se", "4e", 0.4364, 0.1938, 0.5487], ["Se", "4e", 0.4432, 0.7148, 0.2196]]}}, "values": {"volume_Å3_per_atom": 30.39, "density_g_per_cm3": 5.97, "formation_energy_eV_per_atom": -0.25, "band_gap_eV": 1.21, "least_direct_gap_eV": 1.21, "magnetic_order": "none"}, "measured": ["Measured at an unlisted temperature: a = 6.243 Å, b = 23.633 Å, c = 12.356 Å and β = 106.66° (Wacker and Kutoglu, Zeitschrift für Kristallographie - New Crystal Structures, 2003; COD 8100311). The relaxed volume is 11.4% larger. In the measured cell, the relaxed fractional coordinates put the farthest atom 0.33 Å from its measured place."], "notes_on_the_results": {"notes": ["Relaxed TlAsSe₂: space group P2_1/c, 64 atoms in the primitive cell, 30.39 Å³ per atom, 5.97 g/cm³", "Neighbours: Tl1 and Tl3 have 6 Se at 3.12 to 3.62 Å [1 more Se at 3.85 to 3.95 Å]. Tl2 has 6 Se at 3.13 to 3.54 Å and 1 Tl at 3.79 Å [1 more Se at 3.92 Å]. Tl4 has 7 Se at 3.21 to 3.72 Å and 1 Tl at 3.79 Å. As1, As2 and As3 have 3 Se at 2.38 to 2.57 Å [AsSe₃ trigonal pyramid]. As4 has 4 Se at 2.42 to 2.83 Å. Se1 has 1 As at 2.40 Å and 3 Tl (1 at 3.21, 1 at 3.23 and 1 at 3.46 Å). Se2 and Se5 have 1 As at 2.38 to 2.40 Å and 4 Tl at 3.12 to 3.54 Å. Se3 has 2 As at 2.46 and 2.83 Å (87° apart) and 4 Tl at 3.13 to 3.72 Å. Se4 and Se7 have 2 As at 2.44 to 2.54 Å (94 to 95° apart) and 2 Tl at 3.35 to 3.62 Å. Se6 and Se8 have 2 As at 2.42 to 2.69 Å (91 to 98° apart) and 3 Tl at 3.33 to 3.68 Å. The shortest Tl–As distance is 3.57 Å.", "DFT ends in this structure both from the starting structure and from a learned potential's guess.", "Formation energy: −0.250 eV per atom, from hcp Tl (space group P6_3/mmc), grey As (space group R-3m) and trigonal Se (space group P3_121).", "Magnetism: no moments survive from a start with parallel spins.", "Band gap (PBE): 1.21 eV, direct, at a point near k = (0.5, 0.32, 0). The valence bands are as high at a point near k = (0.51, 0, −0.16), to within 0.01 eV. Spin–orbit coupling, which is left out, may narrow this gap. In our tests on 202 insulators with thallium, pooled over methods from PBE and r²SCAN to hybrids and G₀W₀, it took 0.15 eV off the gap in the median, and up to 1.0. Here k is in the reciprocal axes of the conventional cell."]}, "run_times": {"this_calculation": ["The learned potential PET-MAD, first guess at the structure, which DFT may not use (64 atoms): 17 s on 4 vCPUs (Intel Xeon).", "PBE single point, 2 runs (64 atoms, 8 k-points, spin-polarised): 43 to 62 s each on 16 vCPUs.", "PBE relaxation, 5 runs (64 atoms): from 33 s (8 k-points, 2 steps) to 5.3 min (24 k-points, 8 steps) on 16 vCPUs, summing to 12 min.", "PBE single point with band energies, 3 runs (64 atoms, 8 k-points): from 75 s (bands at 34 k-points) to 5.0 min (bands at 52 k-points) on 16 vCPUs (Intel Xeon), summing to 9.0 min.", "Together these used 6.1 vCPU-hours."]}}